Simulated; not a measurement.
{"formula": "MoSe2", "space_group": "P6_3/mmc", "property": "a dopant's or impurity's charge states, levels and formation energy", "of": {"defect": "interstitial Co"}, "series": ["Guests between the atoms in MoSe2 (P6_3/mmc)", "Co between the atoms in different crystals"], "results": {"r²SCAN+rVV10": {"method": {"name": "r²SCAN+rVV10 supercell at one k-point, searched from several starting structures in PBEsol, corrected for its size, and set against HSE06's band edges, with the energies of the states that are stable or nearly so from a larger supercell of 114 atoms at four k-points", "program": "VASP 6.6.1 for the supercells and the alignment of the band edges, and our DFT code for the host's permittivities, gap in HSE06 and competing phases, with our own scripts for the search, the relaxations and the size correction", "known_error": "As it's run here, against 10 measured levels of interstitials (all in Si or Ge), this method was 0.08 eV off on average, or 7% of the gap (18% at worst), where guessing mid-gap is 27% off. Any that it didn't find in the gap (2) count as at its edge. That passed our mark. The tests of the method as it's run here weren't blind: the calculation, and our rules for which values count, were refined after results on those cases had been seen, though nothing was fitted to them. Formation energies were checked only for 8 interstitial 3d metals in Si, and were 0.43 eV (16%) from measured ones on average, and mostly too low.", "formation_energies": "They are VASP's, all lowered by 0.04 eV, which is our DFT code's difference from it on single points at a charge of +1, each with its own elements. That is because VASP's PAW files here are lighter."}, "values": {"host_band_gap_in_HSE06_eV": 1.39, "stable_charges": [1, 0, -1], "transition_levels": [{"charges": "+1/0", "above_valence_band_eV": 0.75, "below_conduction_band_eV": 0.65}, {"charges": "0/-1", "above_valence_band_eV": 0.89, "below_conduction_band_eV": 0.5}], "formation_energy_with_fermi_level_at_valence_band_top_eV": {"+2": 1.14, "+1": 1.03, "0": 1.78, "-1": 2.67}, "formation_energy_with_fermi_level_in_mid_gap_eV": 1.73, "growth_for_these_energies": {"favours_the_defect": "most", "chemical_potentials_from_elements_at_0_K_eV": {"Co": 0.0}, "in_equilibrium_with": ["elemental Co"]}, "unpaired_electrons": {"+1": 2, "0": 1, "-1": 0}, "capture_of_a_carrier": {"check_of_the_relaxation_energy": {"method": "r²SCAN+rVV10 in VASP, on its own structures, corrected for each cell's size", "in_the_first_supercell_at_one_k_point_eV": 0.18, "in_114_atoms_with_four_k_points_eV": 0.17}, "charge_before": 0, "captures": "hole", "zero_phonon_line_eV": 0.75, "relaxation_energy_eV": 0.18, "mean_phonon_energy_meV": 28, "huang_rhys_factor": 6.3, "classical_barrier_to_nonradiative_capture_eV": 0.45, "emission_peak_if_radiative_eV": 0.57, "emission_width_at_300_K_eV": 0.24}}, "bader_charges": {"method": "Bader's partition of r²SCAN+rVV10's density in our DFT code, on VASP's structures and spins, in units of e. They are usually much smaller than formal charges.", "by_the_cell's_charge": {"+1": {"guest": 0.55, "nearest_neighbours": [{"element": "Se", "count": 4, "mean_charge": -0.59, "in_the_perfect_crystal": -0.53}]}, "0": {"guest": 0.36, "nearest_neighbours": [{"element": "Se", "count": 4, "mean_charge": -0.58, "in_the_perfect_crystal": -0.53}]}, "−1": {"guest": 0.23, "nearest_neighbours": [{"element": "Mo", "count": 1, "mean_charge": 1.0, "in_the_perfect_crystal": 1.07}, {"element": "Se", "count": 4, "mean_charge": -0.58, "in_the_perfect_crystal": -0.53}]}}}, "second_code": {"method": "Our DFT code repeated the stable states in r²SCAN+rVV10 as single points on VASP's structures and spins, with its own PAW files and its own energies of the elements. It then searched each for a lower electronic state, with the spin free and the atoms held. The structures, the band edges, any change in a larger supercell and any hydrogen-like estimate are taken from the first calculation, so those aren't checked.", "levels_above_valence_band": {"(+1/0)": {"VASP_eV": 0.75, "dft_eV": 0.79, "difference_as_percent_of_the_gap": 3.4}, "(0/−1)": {"VASP_eV": 0.89, "dft_eV": 0.92, "difference_as_percent_of_the_gap": 2.2}}, "formation_energy_from_the_elements_in_mid_gap": {"VASP_eV": 1.77, "dft_eV": 1.73, "difference_as_percent": -2.3}, "search_by_charge": {"+1": "It found no state more than 0.05 eV lower.", "0": "It found no state more than 0.05 eV lower.", "−1": "It found no state more than 0.05 eV lower."}}, "g0w0": {"method": "Our DFT code ran G₀W₀ from r²SCAN, without spin–orbit coupling, on the host's own cell, with a k-mesh of 5×5×2, and on the defect's closed shells, with the supercell's 54 sites and one k-point. A closed shell's quasiparticle gives the level with the atoms held, and our own code corrects that for the cell's size, taking its charge as a point. It also adds the change that treating the layers as dielectric slabs makes to r²SCAN+rVV10's level in that cell. VASP's energy of the relaxation that follows is added where an electron leaves, and subtracted where one arrives. A level that takes several electrons at once is the mean of its steps. These levels weren't converged in the cell's size or checked against measurements, and a d or f level can depend strongly on the functional from which G₀W₀ starts.", "host's_gap_eV": 1.3, "levels": {"(0/−1)": {"r²SCAN+rVV10's_level_as_percent_of_HSE06's_gap": 64, "G₀W₀'s_level_above_its_valence_band_eV": 0.82, "as_percent_of_its_gap": 63, "steps": [{"from_charge": -1, "to_charge": 0, "G₀W₀'s_level_with_the_atoms_held_eV": 0.75, "r²SCAN+rVV10's_relaxation_energy_eV": 0.09, "change_in_a_larger_supercell_eV": -0.03}]}}}}, "HSE06": {"method": {"name": "HSE06 supercell at one k-point, with the atoms relaxed from where r²SCAN+rVV10 left them after a search in PBEsol, and also from where the other hybrid did, and corrected for its size, with r²SCAN+rVV10's changes of energy in a larger supercell of 114 atoms at four k-points", "program": "Our DFT code, after the semilocal runs in VASP 6.6.1, with our own scripts for the search, the relaxations and the size correction", "known_error": "As it's run here, against 9 measured levels of interstitials (all in Si or Ge), this method was 0.13 eV off on average, or 12% of the gap (28% at worst), where guessing mid-gap is 26% off. Any that it didn't find in the gap (2) count as at its edge. That missed our pass mark, since it lacked over a fifth of the levels. It gave no value for 1 more. The tests of the method as it's run here weren't blind: the calculation, and our rules for which values count, were refined after results on those cases had been seen, though nothing was fitted to them."}, "values": {"host_band_gap_eV": 1.41, "stable_charges": [1, 0, -1], "transition_levels": [{"charges": "+1/0", "above_valence_band_eV": 1.09, "below_conduction_band_eV": 0.33}, {"charges": "0/-1", "above_valence_band_eV": 1.36, "below_conduction_band_eV": 0.06}]}}, "DD-RSH-CAM": {"method": {"name": "DD-RSH-CAM supercell at one k-point, with the atoms relaxed from where r²SCAN+rVV10 left them after a search in PBEsol, and also from where the other hybrid did, and corrected for its size, with r²SCAN+rVV10's changes of energy in a larger supercell of 114 atoms at four k-points", "program": "Our DFT code, after the semilocal runs in VASP 6.6.1, with our own scripts for the search, the relaxations and the size correction", "known_error": "As it's run here, against 9 measured levels of interstitials (all in Si or Ge), this method was 0.23 eV off on average, or 20% of the gap (54% at worst), and mostly too high, where guessing mid-gap is 26% off. Any that it didn't find in the gap (2) count as at its edge. That missed our pass mark, since it lacked over a fifth of the levels. It gave no value for 1 more. The tests of the method as it's run here weren't blind: the calculation, and our rules for which values count, were refined after results on those cases had been seen, though nothing was fitted to them."}, "values": {"host_band_gap_eV": 1.38, "stable_charges": [2, 1, 0, -1], "transition_levels": [{"charges": "+2/+1", "above_valence_band_eV": 0.63, "below_conduction_band_eV": 0.76}, {"charges": "+1/0", "above_valence_band_eV": 1.13, "below_conduction_band_eV": 0.25}, {"charges": "0/-1", "above_valence_band_eV": 1.27, "below_conduction_band_eV": 0.12}], "capture_of_a_carrier": {"check_of_the_relaxation_energy": {"method": "r²SCAN+rVV10 in VASP, on its own structures, corrected for each cell's size", "in_the_first_supercell_at_one_k_point_eV": 0.05, "in_114_atoms_with_four_k_points_eV": 0.05}, "charge_before": 2, "captures": "electron", "zero_phonon_line_eV": 0.76, "relaxation_energy_eV": 0.06, "mean_phonon_energy_meV": null, "huang_rhys_factor": null, "classical_barrier_to_nonradiative_capture_eV": null, "emission_peak_if_radiative_eV": 0.7, "emission_width_at_300_K_eV": 0.13}}}}, "formation_energy_from_the_elements_in_mid_gap": {"about": "The guest comes from its element at 0 K, and any atom that it replaces returns to its own, so no compound limits their chemical potentials. The Fermi level is in the middle of HSE06's gap, and each method has its own lowest charge there. The elements have r²SCAN's structures and magnetic orders in each method, but for weak moments and moves worth under 0.05 eV, and any change that r²SCAN found in a larger supercell is added in each. Unless it's noted otherwise, the r²SCAN and rev-vdW-DF2 values are VASP's, shifted by our DFT code's difference from it on single points in r²SCAN. The HSE06 value comes from the same code and supercells as its levels, with no dispersion forces. The rev-vdW-DF2 value comes from single points in VASP on r²SCAN's structures and spins, at each charge within 0.5 eV of the lowest in r²SCAN. HSE06's and rev-vdW-DF2's formation energies haven't been checked against measurements. The charge in mid-gap is +1 in r²SCAN+rVV10, +1 in HSE06, 0 in rev-vdW-DF2. HSE06's value rests on elemental Co, and a hybrid is poorly suited to a magnetic metal.", "r²SCAN+rVV10": {"program": "VASP, shifted towards our DFT code", "charge": 1, "energy_eV": 1.73}, "HSE06": {"program": "our DFT code", "charge": 1, "energy_eV": 1.19, "by_charge_with_fermi_level_at_valence_band_top_eV": {"+1": 0.49, "0": 1.57, "−1": 2.93}}, "rev-vdW-DF2": {"program": "VASP, shifted towards our DFT code", "charge": 0, "energy_eV": 1.73}, "agreement": {"on_the_sign": "they agree", "spread_eV": 0.54, "spread_as_percent_of_the_mean_size": 35}}, "explaining_quantities": {"about": "These are for the first supercell, and the charges that came out stable, except those whose energy is only an estimate. Each functional relaxes from the last one's structure, and stops once it's predicted to gain under 8 meV more (16 in r²SCAN, after its first step), so distances may be a few hundredths of an Å off its own minimum, or still the last one's. One k-point can split bonds that should be equal, by as much as 6% for a soft centre in a narrow gap, and so a splitting of that size doesn't show a real distortion. A guest's move off its site may be false too. Orbitals are Kohn–Sham ones at the supercell's one k-point, which misses the band edges, and count from that functional's own valence-band top with no correction for the cell's charge, so they aren't transition levels. The nearest atoms needn't all be bonded.", "host_band_edges_on_r²SCAN+rVV10's_structure_with_the_mean_potentials_aligned": {"r²SCAN+rVV10": {"valence_band_top_eV": 0.0, "conduction_band_bottom_eV": 0.98}, "HSE06": {"valence_band_top_eV": -0.24, "conduction_band_bottom_eV": 1.15}}, "host_static_permittivity_in_r²SCAN_principal_values": [6.8, 16.4, 16.4], "r²SCAN+rVV10": {"moments_and_shares": "within VASP's atomic spheres", "by_charge": {"+1": {"nearest_atoms_Å": {"Se": [2.25, 2.26, 2.28, 2.32], "Mo": [2.78]}, "largest_move_of_a_host_atom_Å": 0.13, "the_cell's_moment_μB": 2, "moment_on_the_guest_μB": 1.66, "highest_filled_orbital": {"eV": -0.22, "percent_on_the_guest": 4}, "lowest_empty_orbital": {"eV": 0.66, "percent_on_the_guest": 36}}, "0": {"nearest_atoms_Å": {"Se": [2.22, 2.22, 2.23, 2.23], "Mo": [2.72]}, "largest_move_of_a_host_atom_Å": 0.08, "the_cell's_moment_μB": 1, "moment_on_the_guest_μB": 0.93, "highest_filled_orbital": {"eV": 0.28, "percent_on_the_guest": 61}, "lowest_empty_orbital": {"eV": 0.74, "percent_on_the_guest": 33}}, "-1": {"no_atom_moved_in_this_functional": true, "nearest_atoms_Å": {"Se": [2.2, 2.21, 2.22, 2.22], "Mo": [2.63]}, "largest_move_of_a_host_atom_Å": 0.12, "the_cell's_moment_μB": 0, "highest_filled_orbital": {"eV": 0.39, "percent_on_the_guest": 36}, "lowest_empty_orbital": {"eV": 1.26, "percent_on_the_guest": 2}}}}, "HSE06": {"moments_and_shares": "Hirshfeld's and Voronoi's, in our DFT code", "by_charge": {"+1": {"nearest_atoms_Å": {"Se": [2.28, 2.32, 2.36, 2.4]}, "largest_move_of_a_host_atom_Å": 0.18, "the_cell's_moment_μB": 2, "moment_on_the_guest_μB": 1.83, "highest_filled_orbital": {"eV": -0.24, "percent_on_the_guest": 1}, "lowest_empty_orbital": {"eV": 1.42, "percent_on_the_guest": 11}}, "0": {"nearest_atoms_Å": {"Se": [2.27, 2.29, 2.32, 2.33], "Mo": [2.7]}, "largest_move_of_a_host_atom_Å": 0.17, "the_cell's_moment_μB": 1, "moment_on_the_guest_μB": 1.64, "highest_filled_orbital": {"eV": 0.92, "percent_on_the_guest": 14}, "lowest_empty_orbital": {"eV": 1.67, "percent_on_the_guest": 3}}, "-1": {"nearest_atoms_Å": {"Se": [2.3, 2.3, 2.36, 2.36], "Mo": [2.77]}, "largest_move_of_a_host_atom_Å": 0.19, "the_cell's_moment_μB": 0, "moment_on_the_guest_μB": 1.74, "highest_filled_orbital": {"eV": 0.77, "percent_on_the_guest": 2}, "lowest_empty_orbital": {"eV": 1.56, "percent_on_the_guest": 4}}}}, "DD-RSH-CAM": {"moments_and_shares": "Hirshfeld's and Voronoi's, in our DFT code", "by_charge": {"+2": {"nearest_atoms_Å": {"Se": [2.33, 2.41, 2.41, 2.41], "Mo": [2.91]}, "largest_move_of_a_host_atom_Å": 0.27, "the_cell's_moment_μB": 3, "moment_on_the_guest_μB": 2.69, "highest_filled_orbital": {"eV": -0.23, "percent_on_the_guest": 0}, "lowest_empty_orbital": {"eV": 1.14, "percent_on_the_guest": 18}}, "+1": {"nearest_atoms_Å": {"Se": [2.3, 2.34, 2.39, 2.43], "Mo": [2.87]}, "largest_move_of_a_host_atom_Å": 0.21, "the_cell's_moment_μB": 2, "moment_on_the_guest_μB": 1.98, "highest_filled_orbital": {"eV": -0.2, "percent_on_the_guest": 13}, "lowest_empty_orbital": {"eV": 1.5, "percent_on_the_guest": 6}}, "0": {"nearest_atoms_Å": {"Se": [2.3, 2.34, 2.4, 2.4], "Mo": [2.84]}, "largest_move_of_a_host_atom_Å": 0.19, "the_cell's_moment_μB": 1, "moment_on_the_guest_μB": 1.96, "highest_filled_orbital": {"eV": 0.98, "percent_on_the_guest": 4}, "lowest_empty_orbital": {"eV": 1.63, "percent_on_the_guest": 1}}, "-1": {"nearest_atoms_Å": {"Se": [2.36, 2.38, 2.39, 2.4], "Mo": [2.81]}, "largest_move_of_a_host_atom_Å": 0.23, "the_cell's_moment_μB": 0, "moment_on_the_guest_μB": 2.48, "highest_filled_orbital": {"eV": 0.77, "percent_on_the_guest": 11}, "lowest_empty_orbital": {"eV": 1.51, "percent_on_the_guest": 6}}}}}, "structure": {"host": {"relaxed_in": "r²SCAN+rVV10", "relaxed_by": "our DFT code", "cell": {"a": 3.305, "c": 13.093}, "sites": [["Mo", "2c", "1/3", "2/3", 0.25], ["Se", "4f", "1/3", "2/3", 0.6234]], "starting_structure": "a calculated one from the Materials Project"}, "defect_in_r²SCAN+rVV10": {"supercell_vectors_Å": [[9.916, 0.0, 0.0], [4.958, 8.588, 0.0], [0.0, 0.0, 13.093]], "the_16_nearest_atoms_from_the_guest_by_charge_Å": {"+1": [["Se", 0.1, -0.01, -2.25], ["Se", -1.66, -1.04, 1.13], ["Se", 0.12, 1.98, 1.13], ["Se", 1.79, -0.98, 1.11], ["Mo", 0.08, -0.01, 2.77], ["Se", -3.22, -0.02, -2.15], ["Se", -3.21, 1.9, 1.12], ["Se", -1.56, 2.85, -2.15], ["Se", -1.57, -2.87, -2.15], ["Se", 1.74, 2.85, -2.15], ["Se", 1.74, -2.88, -2.15], ["Se", 0.09, -3.83, 1.12], ["Se", 3.39, -0.02, -2.15], ["Se", 3.41, 1.91, 1.12], ["Mo", -1.58, -0.98, -3.82], ["Mo", -3.24, -0.01, 2.79]], "0": [["Se", -1.7, -0.98, 1.02], ["Se", 0.01, 0.01, -2.22], ["Se", 1.72, -0.97, 1.03], ["Se", 0.02, 1.98, 1.03], ["Mo", 0.01, 0.0, 2.72], ["Se", -3.29, 0.0, -2.18], ["Se", 0.02, -3.8, 1.06], ["Se", -1.64, -2.85, -2.18], ["Se", -3.29, 1.92, 1.06], ["Se", -1.64, 2.87, -2.18], ["Se", 1.67, -2.86, -2.18], ["Se", 3.32, 0.0, -2.18], ["Se", 1.66, 2.87, -2.18], ["Se", 3.32, 1.92, 1.06], ["Mo", -3.3, 0.02, 2.73], ["Mo", -1.64, -2.87, 2.73]], "-1": [["Se", -1.73, -0.99, 0.95], ["Se", 0.01, 0.01, -2.21], ["Se", 0.03, 2.0, 0.95], ["Se", 1.75, -0.97, 0.95], ["Mo", 0.01, 0.0, 2.63], ["Se", 0.02, -3.8, 1.02], ["Se", -3.29, 1.92, 1.02], ["Se", -3.28, 0.0, -2.22], ["Se", -1.64, -2.85, -2.22], ["Se", 3.33, 1.92, 1.02], ["Se", -1.63, 2.87, -2.22], ["Se", 1.67, -2.85, -2.22], ["Se", 3.32, 0.01, -2.22], ["Se", 1.67, 2.87, -2.22], ["Mo", -1.63, -2.87, 2.69], ["Mo", -3.3, 0.02, 2.7]]}}}, "notes": {"on all the methods": ["Charges from +3 to −1 were calculated, in a supercell of 54 atoms whose images lie 9.9 Å apart. There, at one mean-value k-point, away from Γ, VASP relaxed 80 defect structures with PBEsol, and then, with r²SCAN+rVV10, the best at each charge that the defect held. A relaxation stops, often at its first step in the second functional, once it is predicted to gain under 4 meV more in the first or 8 meV in the second (16 after its first step), and that gain is counted. One that runs out of steps may have up to 50 meV left. The size correction (after Kumagai and Oba) uses a static permittivity of 6.8 to 16.4 by axis. That correction takes the crystal as uniform, and served for the search's comparisons of sites, structures and spins in PBEsol and r²SCAN+rVV10, and for relaxation energies. For the formation energies and levels it was then replaced, in each functional and supercell, by a like correction for a Gaussian charge in a stack of dielectric slabs, one for each layer, with 0.6 Å of vacuum between them and the same overall permittivities. That includes a dipole across the nearest gap between layers, whose size was matched to the far atoms' potentials. None of the tests against measurements used the slabs. Of the structures in PBEsol, 48 began from random places, at charges of +2, +1, 0 and −1, and six of these came to no usable end. Where PBEsol left other forms near the best there, the lowest few were relaxed in r²SCAN+rVV10 too. Last, two in PBEsol began from the best structure of a nearby charge. That stage found no clearly lower state that is counted.", "Only its likeliest places and some random ones were calculated, so a lower one may have been missed.", "A guest that takes a host atom's site, and leaves that atom between the others, can count as this defect too, but the search often misses such forms. The values aren't compared with those of the two as separate defects, which may cost less.", "Only the nearest neighbours are listed, so longer bonds may be left out.", "Every value leaves out spin–orbit coupling, which in r²SCAN+rVV10 hardly changes the host's gap.", "The host was relaxed with its symmetry kept. On a coarser k-mesh that both codes took, VASP's gap with the supercell's PAW files differs from our DFT code's in HSE06 by −0.001 eV (−0.1%), and in DD-RSH-CAM by +0.014 eV (+1.0%).", "DD-RSH-CAM's share of exact exchange comes from the electronic permittivity in r²SCAN, and wasn't made self-consistent. Fitted to the screening in the random-phase approximation on r²SCAN's bands, its inverse range is 1.35 Å⁻¹.", "The search can still miss a lower structure. In 91 settled defects of a random sample, twelve further random starting structures at each charge that they held lowered the least energy at some Fermi level by over 0.1 eV in 11, in r²SCAN's first supercell. The median of those falls was 0.4 eV (17% of the gap), and the largest 1.9 eV. Counting unstable charges too, 27 of 424 states fell by over 0.1 eV. This record's values include no such further random structures.", "To scale any error here, 0.1 eV is 7.2% of this crystal's gap in HSE06. The tests and other runs of ours that the methods' notes cite mostly used earlier builds of the programs."], "on r²SCAN+rVV10": ["Aligned by the mean electrostatic potential, HSE06's valence-band top lies 0.24 eV below r²SCAN+rVV10's, and its conduction-band bottom 0.18 eV above r²SCAN+rVV10's, whose gap is 0.98 eV with the supercell's settings. Unless it is said below, a deep level stays put while those edges move, so its depth changes by that edge's shift.", "With r²SCAN+rVV10, VASP also relaxed the states that are stable or nearly so in a larger supercell, of 114 atoms whose images lie 14.4 Å apart, and corrected them likewise. That changed their energies by +0.02 eV at +2, 0.00 eV at +1, −0.01 eV at 0 and −0.03 eV at −1. In that cell they and the perfect crystal were last relaxed with four k-points in place of one, which by itself changed their energies by up to 0.01 eV. The results include those changes, while the structures and the relaxation that follows a capture are the first cell's. Any other charge takes the change of the nearest one that was repeated. Counting from the valence-band top, the first cell alone gave (+1/0) at 0.76 eV; (0/−1) at 0.92 eV.", "At a charge of +1, with two unpaired electrons and 74% of the atoms' spin on one Co, it has 4 Se at 2.25 to 2.32 Å. At a charge of 0, with one unpaired electron and 61% of the atoms' spin on one Co, it has 4 Se at 2.22 Å. At a charge of −1, it has 4 Se at 2.21 Å and 1 Mo at 2.63 Å.", "At a charge of 0 the defect can capture a hole from the valence-band top, which frees 0.75 eV. The atoms then move, by 1.9 amu^½ Å in mass-weighted distance, and give 0.18 eV to phonons, so the emission peaks at 0.57 eV. By the forces that set off that motion, the phonons' mean energy is 28 meV, and so the Huang–Rhys factor is 6.3. That makes the band 0.17 eV wide at half its height in the cold, and 0.24 eV at 300 K. The two states' parabolas cross 0.45 eV up, which is the classical barrier to capture without light. Any error in HSE06's gap passes into these energies. Stiff modes rule the phonons' mean energy, so the Huang–Rhys factor is a lower bound. This isn't the light of a transition within Co's own d or f shells, which wasn't calculated. In our tests of an earlier version of this method in GaN, emission peaks were 0.15 to 0.9 eV too low, or 4 to 26% of its gap.", "Each layer's mean position in its plane was held, since in a supercell one defect can make whole layers slide, as it couldn't in a large crystal. Where Co has a partly filled d or f shell, its levels are less sure, since r²SCAN misplaces such a shell.", "With the Fermi level at the valence-band top, the formation energy is 2.78 eV at a charge of +3. By these runs that charge is never stable, and in a larger cell the defect may not keep it.", "The charge 0 is stable by only 0.07 eV, which is within this method's error, so it may not be stable at all.", "The chemical potentials rest on energies at 0 K in r²SCAN+rVV10, by our DFT code, of the elements, the host and any competing phases, each relaxed within its symmetry and searched for lower magnetic states in small cells. Those phases were picked from lists of known and predicted crystals by earlier calculations and learned potentials' estimates, so one may have been missed. Unmeasured cells that seem to be only the host with a little of the guest weren't counted."], "on HSE06": ["Our DFT code then relaxed the perfect cell and six of the defect's structures in HSE06, on the same lattice but without dispersion forces. The perfect cell's atoms moved by up to 0.02 Å, which gained 0.16 eV, and the defect's structures were given the same moves beforehand. The valence-band top and the gap of 1.41 eV are HSE06's by our DFT code for the crystal's own cell, whose atoms were relaxed likewise, but on a k-mesh and with its symmetry kept. That widened the gap by 0.02 eV.", "At each structure's end our DFT code searched for a lower electronic state, with the net spin free. The atoms were held in that search, so it can miss a state that is lower only once they have moved. At a charge of +3 it found a state 1.62 eV lower, with a net moment of 2.0 μB, which isn't counted, since a carrier is in a band or a wide orbital there, which gains too much by exchange with itself in so small a cell.", "At a charge of −1 the defect was also relaxed from the structure and spin that it has in DD-RSH-CAM, which gave the state that counts, whose gain on relaxing is from there.", "With r²SCAN+rVV10, VASP also relaxed the states that are stable or nearly so in a larger supercell, of 114 atoms whose images lie 14.4 Å apart, and corrected them likewise. That changed their energies by +0.02 eV at +2, 0.00 eV at +1, −0.01 eV at 0 and −0.03 eV at −1. In that cell they and the perfect crystal were last relaxed with four k-points in place of one, which by itself changed their energies by up to 0.01 eV. HSE06 wasn't run in that cell, and its energies at those charges are given the same changes. Any other charge takes the change of the nearest one that was repeated.", "Counting from the valence-band top, the study from r²SCAN+rVV10's energies, in HSE06's gap of 1.39 eV on r²SCAN's structure, has (+1/0) at 0.75 eV; (0/−1) at 0.89 eV.", "At a charge of +1, with two unpaired electrons and 79% of the atoms' spin on one Co, it has 4 Se at 2.28 to 2.40 Å. At a charge of 0, with one unpaired electron and 64% of the atoms' spin on one Co, it has 4 Se at 2.27 to 2.33 Å and 1 Mo at 2.70 Å. At a charge of −1, it has 4 Se at 2.30 to 2.36 Å and 1 Mo at 2.77 Å.", "The defect's own relaxation in HSE06 gained 0.04 eV at +3, 0.06 eV at +2, 0.06 eV at +1, 0.19 eV at 0 and 0.19 eV at −1.", "The atoms then move, by 2.5 amu^½ Å in mass-weighted distance, and give 0.11 eV to phonons, so the emission peaks at 0.98 eV. By the forces that set off that motion, the phonons' mean energy is 25 meV, and so the Huang–Rhys factor is 4.3. That makes the band 0.12 eV wide at half its height in the cold, and 0.18 eV at 300 K. The two states' parabolas cross 2.2 eV up, which is the classical barrier to capture without light. Any error in HSE06's gap passes into these energies. Stiff modes rule the phonons' mean energy, so the Huang–Rhys factor is a lower bound. This isn't the light of a transition within Co's own d or f shells, which wasn't calculated. This hybrid's light, as it's calculated here, wasn't checked against measurement.", "Each layer's mean position in its plane was held, since in a supercell one defect can make whole layers slide, as it couldn't in a large crystal. Where Co has a partly filled d or f shell, its levels are less sure, since its starting structures and spins come from semilocal functionals, and a hybrid too can misplace such a shell.", "The level (0/−1) lies so near the conduction-band bottom that the charge −1 may not be stable."], "on DD-RSH-CAM": ["Our DFT code then relaxed the perfect cell and six of the defect's structures in DD-RSH-CAM, on the same lattice but without dispersion forces. The perfect cell's atoms moved by up to 0.02 Å, which gained 0.14 eV, and the defect's structures were given the same moves beforehand. The valence-band top and the gap of 1.38 eV are DD-RSH-CAM's by our DFT code for the crystal's own cell, whose atoms were relaxed likewise, but on a k-mesh and with its symmetry kept. That widened the gap by 0.02 eV. DD-RSH-CAM's share of exact exchange falls from 100% at short range to 8% at long range, which is the inverse of the crystal's electronic permittivity, and is half way between at 0.4 Å. Where a band edge is made of d levels whose shell isn't full, DD-RSH-CAM's gap can be far too wide: by 1 to 3 eV in the monoxides from MnO to NiO (Liu et al., 2020, J. Phys.: Condens. Matter 32, 015502). In our tests it is 0.7 eV too wide in TiO₂, whose shell is empty, and in LiCoO₂, whose cobalt has no moment, it is 6.5 eV where HSE06 gives 4.2.", "At each structure's end our DFT code searched for a lower electronic state, with the net spin free. The atoms were held in that search, so it can miss a state that is lower only once they have moved. At a charge of −1 the state that counts is that search's, with opposed moments and no net spin, and lies 1.99 eV below the state with no net spin from which the search began, which is part of its gain on relaxing.", "At a charge of −1 the defect was also relaxed from the structure and spin that it has in HSE06, which gave no clearly lower state that it holds tightly.", "With r²SCAN+rVV10, VASP also relaxed the states that are stable or nearly so in a larger supercell, of 114 atoms whose images lie 14.4 Å apart, and corrected them likewise. That changed their energies by +0.02 eV at +2, 0.00 eV at +1, −0.01 eV at 0 and −0.03 eV at −1. In that cell they and the perfect crystal were last relaxed with four k-points in place of one, which by itself changed their energies by up to 0.01 eV. DD-RSH-CAM wasn't run in that cell, and its energies at those charges are given the same changes. Any other charge takes the change of the nearest one that was repeated.", "As the Fermi level rises through the gap, the defect's charge goes from +2 to +1, then 0, then −1. (+2/+1) lies 0.63 eV above the valence-band top and 0.76 eV below the conduction-band bottom. (+1/0) lies 1.13 eV above the valence-band top and 0.25 eV below the conduction-band bottom. (0/−1) lies 1.27 eV above the valence-band top and 0.12 eV below the conduction-band bottom.", "Counting from the valence-band top, the study from r²SCAN+rVV10's energies, in HSE06's gap of 1.4 eV, has (+1/0) at 0.75 eV; (0/−1) at 0.89 eV. That puts (+1/0) 0.65 eV and (0/−1) 0.50 eV below HSE06's conduction-band bottom.", "At a charge of +2, with three unpaired electrons and 82% of the atoms' spin on one Co, it has 4 Se at 2.33 to 2.41 Å. At a charge of +1, with two unpaired electrons and 82% of the atoms' spin on one Co, it has 4 Se at 2.30 to 2.43 Å. At a charge of 0, with one unpaired electron and 59% of the atoms' spin on one Co, it has 4 Se at 2.30 to 2.40 Å. At a charge of −1, it has 4 Se at 2.36 to 2.40 Å and 1 Mo at 2.81 Å.", "In DD-RSH-CAM some of the charge is in a band at a charge of +3, so that state is left out.", "The defect's own relaxation in DD-RSH-CAM gained 0.21 eV at +2, 0.15 eV at +1, 0.42 eV at 0 and 2.04 eV at −1.", "At a charge of +2 the defect can capture an electron from the conduction-band bottom, which frees 0.76 eV. The atoms then move, by 1.4 amu^½ Å in mass-weighted distance, and give 0.06 eV to phonons, so the emission peaks at 0.70 eV. They relax too little within the cell for the phonons' energy to be told from noise, but by a classical estimate the band is 0.13 eV wide at half its height at 300 K. As it came, that energy is 26 meV, for a Huang–Rhys factor of 2.2, which is only for information. The two states' parabolas cross 2.0 eV up, which is the classical barrier to capture without light. Any error in DD-RSH-CAM's gap passes into these energies. This isn't the light of a transition within Co's own d or f shells, which wasn't calculated. With so little relaxation the barrier can't be told from noise either. This hybrid's light, as it's calculated here, wasn't checked against measurement.", "Each layer's mean position in its plane was held, since in a supercell one defect can make whole layers slide, as it couldn't in a large crystal. Where Co has a partly filled d or f shell, its levels are less sure, since its starting structures and spins come from semilocal functionals, and a hybrid too can misplace such a shell.", "The charge 0 is stable by only 0.07 eV, which is within this method's error, so it may not be stable at all."]}, "run_times": ["HSE06 single point, with a search for lower states, in our DFT code, 2 runs (54 to 55 atoms): 476 to 1,619 s each on 8 vCPUs (AMD EPYC, Intel Xeon).", "HSE06 relaxation, with a search for lower states, in our DFT code, 7 runs (54 to 55 atoms): 278 to 6,339 s each on 8 vCPUs (AMD EPYC, Intel Xeon).", "HSE06 band edges of the host in our DFT code, 2 runs (6 atoms): 14 to 16 s each on 16 vCPUs (AMD EPYC, Intel Xeon).", "HSE06 relaxation of the host's own cell in our DFT code (6 atoms): 10 s on 8 vCPUs (AMD EPYC).", "DD-RSH-CAM single point, with a search for lower states, in our DFT code, 2 runs (54 to 55 atoms): 1,827 to 9,237 s each on 8 vCPUs (AMD EPYC, Intel Xeon).", "DD-RSH-CAM relaxation, with a search for lower states, in our DFT code, 8 runs (54 to 55 atoms): 392 to 8,893 s each on 8 vCPUs (AMD EPYC, Intel Xeon).", "DD-RSH-CAM band edges of the host in our DFT code, 2 runs (6 atoms): 22 to 23 s each on 16 vCPUs (AMD EPYC, Intel Xeon).", "DD-RSH-CAM relaxation of the host's own cell in our DFT code (6 atoms): 13 s on 8 vCPUs (AMD EPYC).", "HSE06 single point of a reference in our DFT code (2 atoms): 239 s on 8 vCPUs (AMD EPYC).", "r²SCAN+rVV10 single point, with a search for lower states, in our DFT code, 4 runs (54 to 55 atoms): 128 to 341 s each on 8 vCPUs (AMD EPYC, Intel Xeon).", "r²SCAN+rVV10 single point of a reference in our DFT code (2 atoms): 22 s on 8 vCPUs (AMD EPYC).", "G₀W₀ of the host in our DFT code (6 atoms): 8 s on 16 vCPUs (AMD EPYC).", "G₀W₀ of a doped supercell in our DFT code (55 atoms): 206 s on 16 vCPUs (Intel Xeon)."]}